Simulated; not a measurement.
{"formula": "Th2Se5", "space_group": "Pbcn", "property": "the band gap in LAK, TASK, mTASK or HLE17, semilocal stand-ins for a hybrid", "method": {"name": "a meta-GGA made for gaps, starting from the crystal as relaxed in r²SCAN", "program": "GPAW 26.7.0", "settings": {"functional": "HLE17"}, "run_in": "HLE17", "in_general": "Each meta-GGA is self-consistent on the ground state's structure and magnetic order, without spin–orbit coupling. Against measured gaps, our mean signed errors for s–p semiconductors and for insulators over 4.5 eV were: TASK +0.1 and −0.5 eV, mTASK +0.4 and +0.5, LAK −0.2 and −2.4, HLE17 −0.3 and −1.7, and r²SCAN −0.6 and −2.5. All were low for oxides with empty d shells, and TASK averaged −0.7 in oxides and fluorides. The tests of TASK, mTASK, LAK and HLE17 were in VASP. Here GPAW gives the levels, calling Libxc through a wrapper of our own, and our own scripts find the band edges. In GPAW's input, TASK's name is only a placeholder, in whose place that wrapper puts HLE17.", "caveats": ["HLE17's authors scaled its exchange and correlation empirically, partly to match semiconductors' measured band gaps, and this crystal may have been among those used."]}, "values": {"band_gap_in_HLE17_in_eV": 0.86, "excess_of_the_least_direct_gap_over_the_band_gap_in_HLE17_in_eV": 0.05}, "structure": {"cell": {"a": 8.029, "b": 10.722, "c": 8.041}, "sites": [["Th", "8d", 0.262, 0.1471, -0.0129], ["Se", "4c", 0, 0.7496, 0.25], ["Se", "8d", 0.11, 0.1021, 0.3596], ["Se", "8d", 0.1325, 0.3927, 0.1162]], "relaxed_in": "r²SCAN", "starting_structure": "a measured one from the Crystallography Open Database"}, "notes_on_the_results": {"notes": ["Band gap in HLE17, by GPAW, on the structure that r²SCAN gave: 0.86 eV, indirect, from a point near k = (0.43, 0.5, 0.08) to the zone-boundary point k = (0, 0, 0.5). The least direct gap is 0.91 eV, at a point near k = (0.43, 0.5, 0.08). Here k is in the reciprocal axes of the conventional cell.", "GPAW's PAW file for Th is our own, made in PBEsol with 5s, 5p and 5d in the valence, since HLE17 contracts those shells, and the outer d and f levels depend on them. For the f shell's sake, our script has GPAW's exchange and correlation take the density in the spheres up to l = 6, in place of its usual l = 4. In HLE17 such files are untested against an all-electron program on any crystal. Where an edge lies in a flat f band, its place, and whether the gap is direct, are uncertain.", "Band gap in r²SCAN itself, by our DFT code in the ground state: 1.04 eV, indirect, from a point near k = (0.43, 0.49, 0.08) to a point near k = (0.43, 0, 0.08)."]}, "run_times": {"this_calculation": ["GPAW, HLE17 ground state and band-edge search, with the making of its PAW files (28 atoms, 3×3×3 k-mesh): 9.6 h on 8 vCPUs (Intel Xeon)."]}}